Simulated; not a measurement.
{"formula": "CoIrAl2", "space_group": "P4/mmm", "property": "optical response and colour of a metal", "method": {"name": "r²SCAN", "program": "dft", "known_error": "In our tests on 21 metals, its reflectance near 633 nm missed the measured one by 4 percentage points in the median, but by 19 to 28 in copper, TiN and AuAl₂, and in an earlier test by 38 in VN."}, "notes": ["The spectrum is that of independent particles, without local fields or spin–orbit coupling. The free electrons' damping isn't calculated, but taken as 0.1 eV. The transitions between bands are smeared by 0.1 eV, and their lifetimes, which would smooth peaks and dips, are left out.", "A reflectance is a flat surface's at normal incidence, and the colour is that of its mirror reflection in daylight. They and ε are means over polarisations. The film is free-standing and has that mean ε, and the sunlight is AM1.5G. The sphere is far smaller than the wavelength, and a value for a range is a mean over photon energy.", "These are the figures of the magnetic order that is given, and can change much with that order. The plasma energy and colour can be far off if the moments are false.", "The lowest plasmon is taken as the first energy at which ε₁ rises through zero with an ε₂ under 2, or under 5 if that zero is sharp. The strongest peak of energy loss can lie far higher. Over 8 eV ε₁ often grazes zero, so the plasmon can be many eV wide, and another zero could have counted. Its energy hasn't been tested against measurement.", "The remaining notes are on the crystal's structure and ground state.", "r²SCAN puts the magnetic metals Cr, Fe and Co too low in energy beside many of their compounds, so one that has been made can seem unstable, most of all where that element is among its competing phases.", "r²SCAN can give a metal moments that are too large, or that the real one lacks, and can choose the wrong order."], "structure": {"cell": {"a": 4.169, "c": 2.911}, "sites": [["Co", "1a", 0, 0, 0], ["Ir", "1c", 0.5, 0.5, 0], ["Al", "2e", 0, 0.5, 0.5]], "relaxed_in": "r²SCAN", "starting_structure": "a calculated one from the Open Quantum Materials Database"}, "values": {"unscreened_plasma_energy_of_free_electrons_eV": 4.49, "least_unscreened_plasma_energy_over_polarisations_eV": 4.07, "polarisation_of_plasmon_and_onset": "across c", "lowest_plasmon_eV": 21.37, "interband_onset_eV": null, "reflectance_percent": {"450 nm": 44, "550 nm": 49, "633 nm": 50, "650 nm": 49}, "permittivity_at_633_nm": {"ε1": 3.5, "ε2": 19}, "interband_ε2": {"0.5 eV": 31, "0.75 eV": 32, "1 eV": 26, "1.25 eV": 16, "1.5 eV": 16, "2 eV": 19, "3 eV": 12, "5 eV": 6.0}, "colour_CIELAB": {"L*": 75, "a*": 0, "b*": 5, "C*": 5}, "sunlight_absorbed_by_an_opaque_piece_percent": 47, "daylight_through_a_10_nm_film_percent": 28, "width_of_hyperbolic_range_eV": 0.0, "absorption_of_a_small_sphere_in_water_um2_per_um3": {"400 to 700 nm": 16, "700 to 1350 nm": 7.0}, "mean_interband_ε2_from_800_to_2500_nm": 24}, "ground_state": {"method": "r²SCAN", "program": "dft", "energy_above_hull_meV_per_atom": 31, "magnetic_order": "antiferromagnetic"}, "notes_on_the_results": {"notes": ["The free electrons' plasma energy is 4.49 eV (4.7 across c and 4.1 along c). The plasmon is given for light polarised across c, where the crystal conducts best. That polarisation's ε₁ first rises through zero at 1.57 eV, but with an ε₂ of 14 that is too damped to count as a plasmon. The lowest zero that is sharp, or has little loss, is the plasmon at 21.37 eV.", "Up to 8 eV, the mean ε₂ of the transitions between bands has a local peak of 10 at 7.0 eV. For light polarised across c, the ε₂ of the transitions between bands is already over 1 at 0.3 eV, the lowest energy that is looked at, so no onset is given. A clear window, in which it stays under 1 just above the plasmon, is looked for only where the plasmon lies under 5 eV.", "Between 0.5 and 5 eV, a small sphere of it in water absorbs with its most prominent peak at 4.04 eV, where its cross-section for each volume is 43 μm² per μm³ and ε is 0.86 + 6.9i for the polarisation that absorbs most. The sphere's plasmon needs ε₁ near −3.5 and a small ε₂.", "From 1.18 eV to 1.56 eV, ε₁ is negative for one polarisation and positive for another, and that is the widest of several such stretches. But to count as hyperbolic it has to be larger in size than ε₂ in both, and no such range is 0.05 eV wide. Within that stretch it comes nearest at 1.27 eV, where ε is −5.4 + 18i across c and 4.4 + 15i along c.", "The remaining notes are on the crystal's structure and ground state.", "The crystal lies 31 meV per atom above another structure of this formula, one from the Materials Project in space group Fm-3m."]}, "run_times": {"this_property": ["r²SCAN single point with independent-particle optics (8 atoms, 864 k-points, 95 bands, k·p interpolation between the k-points, spin-polarised): 3.7 min on 4 vCPUs (Intel Xeon)."]}}